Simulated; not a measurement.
{"formula": "Ca2Pd5In", "space_group": "I4/mmm", "property": "orbital make-up of the electronic states", "method": {"name": "r²SCAN, with Löwdin's projections of the states", "program": "our DFT code", "known_error": "In our tests on 61 crystals, our DFT code and VASP agreed within 0.05 eV on a centre and 1 point on a share nine times in ten, but another choice of orbitals often changes a share by 10 to 60% of itself, and typically moves a centre by 0.1 eV, or by 0.3 for an early metal's d and 0.7 for a metal's p."}, "notes": ["Our DFT code projects the states on free atoms' orbitals, made orthogonal by Löwdin's method, and our own script averages over energy, so counts and shares are approximate.", "A shell's centre is the mean energy of the middle 80% of its filled states, over all its element's atoms, and its marks are the means around their 10% and 90% points. Its count includes its share of the bonds, so a formally empty shell has one too.", "Energies are from the Fermi level, and states are counted down to −12 eV, or −17 for In 5s and In 5p. A shell may have gaps between its marks, so its centre is a mean and needn't be a level. Weight in a distant band can pull a mark far out, and the centre too.", "Densities of states are of both spins, and are converged to about 5%, except beside narrow peaks and in dips. Those at the Fermi level are averaged over about 0.1 eV, so beside a steep edge they take in its tail.", "The rest of the states lies in shells that aren't named, such as most elements' outer s, or in no orbital, as between the atoms. Most metals' empty p shells aren't projected on, so their neighbours' counts and shares take in part of that weight.", "The empty d shell of Ca is projected on for the shares, and not for the counts.", "The d shell of Ca is wide enough to take in part of the neighbours' states, so its weight at the Fermi level can be too high.", "These states are calculated without spin–orbit coupling, which would split In 5p."], "values": {"filled_shells": {"Pd 4d": {"electrons_per_atom": 9.5, "centre_eV": -2.64, "lower_mark_eV": -3.9, "upper_mark_eV": -1.3}, "In 5s": {"electrons_per_atom": 1.2, "centre_eV": -6.18, "lower_mark_eV": -7.2, "upper_mark_eV": -2.0}, "In 5p": {"electrons_per_atom": 2.5, "centre_eV": -2.61, "lower_mark_eV": -4.4, "upper_mark_eV": -0.4}}, "states_at_the_fermi_level_per_eV_per_atom": 0.22, "mean_states_per_eV_per_atom_in_ranges_from_the_fermi_level": {"−1.5 to 0 eV": 0.77, "−0.3 to 0 eV": 0.28, "0 to 0.3 eV": 0.18, "0 to 1.5 eV": 0.27}, "shares_at_the_fermi_level_percent": {"Pd 4d": 32, "In 5p": 28, "Ca 3d": 12, "In 5s": 2, "the rest": 27}, "states_at_the_fermi_level_per_eV_per_atom_of_its_element": {"Ca 3d": 0.11, "Pd 4d": 0.12, "In 5s": 0.027, "In 5p": 0.5}}, "structure": {"cell": {"a": 6.126, "c": 7.579}, "sites": [["Ca", "4c", 0, 0.5, 0], ["Pd", "2a", 0, 0, 0], ["Pd", "8f", 0.25, 0.25, 0.25], ["In", "2b", 0, 0, 0.5]], "relaxed_in": "r²SCAN", "starting_structure": "a calculated one from the Alexandria database"}, "ground_state": {"method": "r²SCAN", "program": "our DFT code", "energy_above_hull_meV_per_atom": 62, "magnetic_order": "none"}, "notes_on_the_results": {"notes": ["Within 1.5 eV of the Fermi level the density of states, per eV and atom and averaged over about 0.1 eV, is highest (1.80) at −1.40 eV. Within 1.5 eV of the Fermi level it is lowest (0.15) at +0.40 eV."]}, "run_times": {"this_property": ["Our DFT code, r²SCAN single point with density of states, 2 runs (8 atoms, 8×8×8 k-mesh, 15×15×15 k-mesh for the density of states): 18 to 20 s each on 16 vCPUs (AMD EPYC).", "Of these, the runs added for the analysis of the shells (methods run: r²SCAN) used 5.3 vCPU-minutes.", "Of these, the runs added for the analysis of the Fermi level (methods run: r²SCAN) used 4.8 vCPU-minutes.", "A calculation may also rest on runs that weren't added for it."]}}